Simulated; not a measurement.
{"formula": "CdSiAs2", "space_group": "I-42d", "property": "surface energy and band edges", "of": {"face": "(1 0 1)", "termination": "half a plane of As, with Cd at 0.65 Å beneath it as cut"}, "method": {"name": "r²SCAN on a slab", "program": "dft"}, "notes": ["The cut leaves half of one plane on each side, and a face that ends in a whole plane can have very different values.", "The cut breaks 8.2 Cd–As (2.65 Å) and 2.7 Si–As (2.37 Å) bonds per nm², for the two new faces together.", "The slab is bare and stoichiometric. A learned potential (PET-OMat) chose its cut and starting positions, from which r²SCAN relaxed it, with its middle held."], "caution": "Some of these results are doubtful; see the notes after them.", "values": {"surface_energy_J_per_m2": null, "ionisation_energy_eV": null, "electron_affinity_eV": null}, "structure": {"cell": {"a": 5.918, "c": 10.934}, "sites": [["Cd", "4a", 0, 0, 0], ["Si", "4b", 0, 0, 0.5], ["As", "8d", 0.2905, 0.25, 0.125]], "relaxed_in": "r²SCAN", "starting_structure": "a calculated one from the Materials Project", "slab": {"atoms": 64, "thickness_A": 20.8, "surface_cell": {"a": 5.92, "b": 12.43, "gamma": 90.0}}}, "ground_state": {"method": "r²SCAN", "program": "dft", "energy_above_hull_meV_per_atom": 0, "magnetic_order": "none"}, "notes_on_the_results": {"notes": ["More than 3.5 Å below the face, neighbouring atoms move 0.5 Å against each other as the slab relaxes, so it may no longer be a piece of this crystal. So its figures are unreliable, and none is given as a value.", "The remaining notes are on the crystal's structure and ground state.", "At its size, the gap in r²SCAN is typically 20 to 40% too narrow, by our tests, and can be under half the real one."], "on_the_method": {"known_error": "None applies, since it gives no value."}}, "run_times": {"this_property": ["The learned potential PET-OMat, first guess at the structure, which DFT may not use (8 atoms): 9 s on 4 vCPUs (AMD EPYC).", "The learned potential PET-OMat, screening and relaxations of candidate slabs, 3 runs (at most 128 atoms): from 53 s (1 face) to 3.3 min (13 faces) on 16 vCPUs (Intel Xeon), summing to 5.1 min.", "r²SCAN relaxation in a fixed cell, 8 runs (cell with vacuum): from 41 s (24 atoms, 9 k-points, 3 steps) to 19 min (64 atoms, 12 k-points, 7 steps) on 16 vCPUs (AMD EPYC), summing to 52 min.", "r²SCAN single point, 9 runs: from 9 s (8 atoms, 54 k-points) to 3.5 min (8 atoms, 1,040 k-points) on 4 vCPUs (Intel Xeon), summing to 8.4 min.", "r²SCAN single point, 18 runs: from 34 s (32 atoms, 12 k-points, cell with vacuum) to 17 min (64 atoms, 49 k-points, cell with vacuum) on 16 vCPUs, summing to 48 min.", "r²SCAN single point with band energies, 4 runs (cell with vacuum): from 86 s (40 atoms, 9 k-points, bands at 20 k-points) to 8.9 min (64 atoms, 15 k-points, bands at 17 k-points) on 16 vCPUs (AMD EPYC), summing to 24 min.", "r²SCAN single point with band energies (8 atoms, 75 k-points, bands at 1 k-point): 8 s on 4 vCPUs (Intel Xeon).", "HSE06 single point with band energies (8 atoms, 75 k-points, bands at 4 k-points): 95 s on 16 vCPUs (Intel Xeon).", "HSE06 single point, 3 runs (cell with vacuum): from 6.4 min (24 atoms, 4 k-points) to 62 min (48 atoms, 6 k-points) on 16 vCPUs, summing to 1.8 h.", "Together these used 65 vCPU-hours.", "These runs were for 6 cuts of its faces together."]}}